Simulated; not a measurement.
{"formula": "CuN3", "space_group": "I4_1/amd", "property": "relaxed structure and formation energy", "method": {"name": "r²SCAN+rVV10", "program": "dft", "known_error": "On layered crystals in our tests, it missed measured formation enthalpies by 0.08 eV per atom and volumes by 1.9% on average. Its competing phases and elements may have used one too. Put on one zero, their energies agreed within 0.13 meV per atom in nine of ten, but about one magnetic run in fifty ended in another state."}, "notes": ["The hull is built from a list of measured and predicted phases of these elements, in the same method. Most of those were relaxed by a learned potential and then loosely by DFT, which in a few left the potential's cell as it was.", "In our tests the cohesive energies of 22 transition metals missed by 0.4 eV per atom on average, and a compound carries its elements' errors in proportion.", "A label such as N1 counts that element's sites, in the structure's order.", "The formation energy is relative to fcc Cu and N₂ molecules.", "Our list of phases has no other structure of this formula, so none was compared.", "r²SCAN makes azides too stable beside N₂. In our tests without dispersion, 11 metal azides all came out below their measured formation enthalpies (Gray and Waddington, 1956, Proc. R. Soc. Lond. A 235, 106), by 0.5 to 1.1 eV for each N₃ group. So an azide can seem stable though the real one would release energy by giving off N₂."], "caution": "Some of these results are doubtful; see the notes after them.", "values": {"formation_energy_eV_per_atom": 0.563, "energy_above_hull_meV_per_atom": 598, "cohesive_energy_eV_per_atom": 4.07, "band_gap_eV": 1.08, "gap_is_direct": true, "least_direct_gap_eV": 1.08, "density_g_per_cm3": 3.85, "volume_Å3_per_atom": 11.38, "magnetic_order": "none", "dimensions_of_bonding": 3, "is_polar": false, "nearest_neighbours_Å": {"N–N": 1.18, "Cu–N": 1.92}, "neighbours": {"Cu": "6 N (2 at 1.92 and 4 at 2.49 Å, the nearest two 180° apart) [2 more N at 2.91 Å]", "N1": "2 N at 1.18 Å (180° apart)", "N2": "1 N at 1.18 Å and 3 Cu (1 at 1.92 and 2 at 2.49 Å)"}, "shortest_distances_of_other_pairs_Å": {"Cu–Cu": 3.15}, "lowest_mixture_of_other_formulas": [{"formula": "N2", "space_group": "P4_2/mnm", "share_of_atoms": 0.75, "formation_energy_eV_per_atom": -0.047, "structure_is_from": "the Materials Project"}, {"formula": "Cu", "share_of_atoms": 0.25}], "energy_above_that_mixture_meV_per_atom": 598}, "measured": ["The measured enthalpy of formation is 0.728 eV per atom, taken here to be of the form with space group I4_1/amd (quoted by Wang et al., Micromachines, 2024).", "A measured enthalpy of formation is usually for about 298 K, and from the elements in their standard states. It includes zero-point motion and the heat that the compound and its elements take up from 0 K, which a calculated formation energy leaves out.", "Measured on CuN3 (I41/a): band gap 4.17 eV.", "Measured on CuN3 (I41/a): density 3.26 g/cm³.", "Measured on CuN3 (tetragonal, I41/a): density 3.26 g/cm³ (298 K).", "Measured: formation enthalpy 281 kJ/mol."], "structure": {"origin_choice": 2, "cell": {"a": 7.915, "c": 5.811}, "sites": [["Cu", "8c", 0, 0, 0], ["N", "8d", 0, 0, 0.5], ["N", "16h", 0, 0.0653, 0.6824]], "relaxed_in": "r²SCAN+rVV10", "before_relaxation": {"source": "a calculated one from the Materials Project", "space_group": "I4_1/a", "origin_choice": 2, "cell": {"a": 9.213, "c": 5.774}, "sites": [["Cu", "8c", 0, 0, 0], ["N", "8d", 0, 0, 0.5], ["N", "16f", 0.0068, 0.0478, 0.3101]]}}, "notes_on_the_results": {"notes": ["DFT reaches this structure both by itself and after a learned potential has taken the relaxation's first steps. No distortion of lower symmetry was looked for, except any that an order of spins or orbitals brings, so the crystal may be unstable against one.", "The crystal's relaxation began in space group I4_1/a with 16 atoms in the primitive cell, and ended within 0.03 Å of the higher symmetry of space group I4_1/amd.", "Through its 6 N, Cu shares edges with 6 Cu.", "The crystal's strongest bonds, judged by their lengths, formed chains before its relaxation, and now form a three-dimensional network. A bond that joins them, Cu–N, has shortened from 3.03 to 2.49 Å.", "No moments survive from a start with parallel spins.", "The band gap is direct, at Γ.", "At its size, the gap in r²SCAN+rVV10 is typically 20 to 40% too narrow, by our tests, and can be under half the real one."]}, "run_times": {"relaxation_and_ground_state": ["r²SCAN+rVV10 single point, 2 runs (16 atoms, 45 k-points, spin-polarised): 7 to 9 s each on 4 vCPUs (Intel Xeon 6975P-C).", "r²SCAN+rVV10 relaxation, 5 runs (16 atoms): from 8 s (45 k-points, 2 steps) to 14 s (256 k-points, 2 steps) on 4 vCPUs, summing to 60 s.", "r²SCAN+rVV10 single point with band energies, 2 runs (16 atoms, 45 k-points): 4 s (bands at 3 k-points) and 9 s (bands at 60 k-points) on 4 vCPUs (Intel Xeon 6975P-C).", "Together these used 5.9 vCPU-minutes."]}}